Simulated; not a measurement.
{"formula": "SrCN2", "space_group": "Pnma", "property": "Bader charges", "method": {"name": "r²SCAN, with Bader's analysis of the density", "program": "our DFT code", "known_error": "In our tests on over 100 crystals, our DFT code's and VASP's mean charges of an element differed by 0.01 e in the median, and by about 0.3 e at most, in perchlorates, where our DFT code's match a calculation with all the electrons."}, "notes": ["A Bader charge is not an oxidation state: in a salt it's usually smaller, and in an alloy it also counts how the atoms share the space.", "Our own script averages the atoms' charges, and gives any maximum of the density on a bond between two like atoms of a non-metal or metalloid to those atoms.", "The remaining notes are on the crystal's structure and ground state.", "The gap in r²SCAN is typically 20 to 30% too narrow, by our tests."], "structure": {"cell": {"a": 12.448, "b": 3.966, "c": 5.401}, "sites": [["Sr", "4c", 0.1308, 0.25, 0.1131], ["C", "4c", 0.377, 0.25, 0.1143], ["N", "4c", 0.3274, 0.25, 0.9168], ["N", "4c", 0.4234, 0.25, 0.3151]], "relaxed_in": "r²SCAN", "starting_structure": "a calculated one from the Materials Project"}, "values": {"mean_charges_e": {"Sr": 1.63, "C": 1.68, "N": -1.65}, "mean_basin_volumes_Å3": {"Sr": 18.0, "C": 7.9, "N": 20.4}}, "ground_state": {"method": "r²SCAN", "program": "our DFT code", "energy_above_hull_meV_per_atom": 0, "magnetic_order": "none"}, "run_times": {"this_property": ["Our DFT code, r²SCAN single point with Bader charges (16 atoms, 140 k-points): 15 s on 4 vCPUs (AMD EPYC)."]}}